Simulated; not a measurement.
{"formula": "ZrV2O7", "space_group": "Pa-3", "property": "effective masses", "method": {"name": "r²SCAN without spin–orbit coupling or phonons, as the bare bands' conductivity masses, averaged over each edge's carriers at 300 K", "program": "The DFT code and BoltzTraP2 26.3.1"}, "notes": ["The distance to the next band is the least at one k-point, among the states within 0.1 eV of the edge.", "Coordinates of k are in the reciprocal axes of the conventional cell.", "The remaining notes are on the crystal's structure and ground state.", "In our tests on thirteen oxides of pentavalent V, the gap in r²SCAN was from 13% narrower than the measured one to 30% wider, and more often wider."], "caution": "Some of these results are doubtful; see the notes after them.", "values": {"electron_mass_mₑ": 0.99, "electron_density_of_states_mass_mₑ": 2.0, "effective_density_of_conduction_states_at_300_K_per_cm3": 6.9e+19, "conduction_bottom_at": "Γ", "distance_to_the_next_conduction_band_eV": 0.0, "hole_mass_mₑ": 6.5, "hole_density_of_states_mass_mₑ": 14, "effective_density_of_valence_states_at_300_K_per_cm3": 1.3e+21, "valence_top_at": "near k = (0.3, 0, 0)", "distance_to_the_next_valence_band_eV": 0.0}, "structure": {"cell": {"a": 8.914}, "sites": [["Zr", "4a", 0, 0, 0], ["V", "8c", 0.3858, 0.3858, 0.3858], ["O", "4b", 0.5, 0.5, 0.5], ["O", "24d", 0.0635, 0.7051, 0.4082]], "relaxed_in": "r²SCAN", "starting_structure": "a calculated one from the Materials Project"}, "ground_state": {"method": "r²SCAN", "program": "dft", "energy_above_hull_meV_per_atom": 0, "magnetic_order": "none"}, "notes_on_the_results": {"notes": ["Three bands meet at the conduction bottom."], "on_the_method": {"known_error": "We have no test on bands as narrow as its holes', whose masses depend strongly on the functional, and whose real carriers often hop as small polarons, while in our tests the electrons' masses of 12 semiconductors were 8% off HSE06's."}}, "run_times": {"this_property": ["r²SCAN single point with band energies, 5 runs (40 atoms, 3×3×3 k-mesh): from 8 s (bands at 11 k-points) to 5.2 min (bands at 320 k-points) on 16 vCPUs, summing to 11 min.", "r²SCAN single point with band energies (40 atoms, 3×3×3 k-mesh, bands at 1 k-point): 12 s on 4 vCPUs (AMD EPYC).", "BoltzTraP2, band interpolation and Boltzmann transport (40 atoms, 24 bands, 234 irreducible k-points): 4 s on 4 vCPUs (AMD EPYC).", "Together these used 3.0 vCPU-hours."]}}